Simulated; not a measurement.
{"formula": "LiMn2F6", "space_group": "C2", "property": "orbital make-up of the electronic states", "method": {"name": "r²SCAN+U (U = 1.7 eV on Mn), with Löwdin's projections of the states", "program": "our DFT code", "known_error": "In our tests on eleven compounds of Cr to Ni, VASP's U, which acts on other orbitals than our DFT code's, gave the d states 1 to 9 points more of the valence edge, in one made the lowest empty state another band's, and moved the d states' centre up by up to 0.4 eV and the anion's p down by up to 0.6 in the five where those were compared, while another choice of orbitals often changes a share by 10 to 60% of itself."}, "notes": ["Our DFT code projects the states on free atoms' orbitals, made orthogonal by Löwdin's method, and our own script averages over energy, so counts and shares are approximate.", "A shell's centre is the mean energy of the middle 80% of its filled states, over all its element's atoms, and its marks are the means around their 10% and 90% points. Its count includes its share of the bonds, so a formally empty shell has one too.", "What a shell has below the lowest energy that is counted, as in the 2s bands of N, O and F, is left out, so its count can be short.", "Energies are from the valence-band top, and states are counted down to −12 eV. A shell may have gaps between its marks, so its centre is a mean and needn't be a level. Weight in a distant band can pull a mark far out, and the centre too.", "The U lowers the filled states of the shell that it acts on and raises the empty ones, so these figures depend on its size.", "The shares of the highest filled and the lowest empty state are means over any states that are degenerate with them. Those within 0.3 eV can differ, since a flatter band nearby can outweigh that state.", "The rest of the states lies in shells that aren't named, such as most elements' outer s, or in no orbital, as between the atoms. Most metals' empty p shells aren't projected on, so their neighbours' counts and shares take in part of that weight.", "The remaining notes are on the crystal's structure and ground state.", "In our tests on five chlorides and bromides, the gap in r²SCAN with a U was up to 1.5 eV too narrow. We have tested no fluoride, whose gap may be several eV too narrow.", "r²SCAN+U can choose the wrong magnetic order, or give one to a crystal that really has none."], "caution": "The crystal's structure or ground state is in some doubt; see the notes after the results.", "values": {"filled_shells": {"Mn 3d": {"electrons_per_atom": 4.9, "centre_eV": -3.12, "lower_mark_eV": -6.4, "upper_mark_eV": -0.5}, "F 2p": {"electrons_per_atom": 5.7, "centre_eV": -4.49, "lower_mark_eV": -6.1, "upper_mark_eV": -2.8}}, "shares_within_0.3_eV_of_the_valence_band_top_percent": {"Mn 3d": 68, "F 2p": 30, "the rest": 2}, "shares_within_0.3_eV_of_the_conduction_band_bottom_percent": {"Mn 3d": 64, "F 2p": 33, "the rest": 3}, "shares_of_the_highest_filled_state_percent": {"Mn 3d": 66, "F 2p": 32, "the rest": 2}, "shares_of_the_lowest_empty_state_percent": {"Mn 3d": 65, "F 2p": 32, "the rest": 4}, "other_spins_edge_below_the_valence_band_top_eV": 2.8, "other_spins_edge_above_the_conduction_band_bottom_eV": 2.19, "top_and_bottom_have_opposite_spins": false}, "structure": {"cell": {"a": 5.553, "b": 8.82, "c": 4.418, "beta": 92.01}, "sites": [["Li", "2a", 0, 0, 0], ["Mn", "2b", 0, 0.3087, 0.5], ["Mn", "2b", 0, 0.657, 0.5], ["F", "4c", 0.137, 0.5018, 0.2725], ["F", "4c", 0.1455, 0.8091, 0.2731], ["F", "4c", 0.1694, 0.1504, 0.2458]], "relaxed_in": "r²SCAN+U (U = 1.7 eV on Mn)", "starting_structure": "a calculated one from the Materials Project"}, "ground_state": {"method": "r²SCAN+U", "program": "our DFT code", "energy_above_hull_meV_per_atom": 73, "magnetic_order": "ferromagnetic", "kind_of_order_is_decided_in_this_method": false}, "notes_on_the_results": {"notes": ["The remaining notes are on the crystal's structure and ground state.", "Another structure of this formula, one from the Materials Project in space group P321, lies 65 meV per atom below the crystal.", "The magnetic order is undecided, since the lowest states are too close to rank with confidence.", "The gap depends on the order: in r²SCAN+U and on the same k-points, another state, with opposed spins and no net moment, has a gap that is 0.18 eV wider.", "The electrons with a U may settle in several states, and this is the lowest that a search found in this cell."]}, "run_times": {"this_property": ["Our DFT code, r²SCAN+U single point with density of states (9 atoms, 6×6×6 k-mesh, 1,872-point k-mesh for the density of states, spin-polarised): 71 s on 16 vCPUs (Intel Xeon)."]}}